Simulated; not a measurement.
{"series": "Permittivity and gap: perovskite NdMO₃, stress-free", "what_changes": "M", "about": "These values are gathered from the members' own records, and the series may have further members that aren't given here. A pair of members is compared in the methods that have both. The methods disagree on it if two put it in opposite orders, each by more than any stated margin, and it's otherwise too close to tell if one is within that margin. Signs are counted likewise. A percentage is null where the mean size is within the margin. Agreement between methods doesn't show that they're right.", "quantities": [{"quantity": "1000 over the mean static permittivity", "methods_and_checks": ["DFT in VASP at 0 K, in small ordered cells, from structures that the learned potential PET-MAD proposed. Each functional has its own relaxations. A ferroelectric cell's permittivity is that of one frozen domain. So a dopant or strain that makes it more polar can lower it here, and yet raise it at room temperature, by bringing the Curie point nearer. No such permittivity has a check against measurements. Of the checks against measurements that bear on such cells, r²SCAN+rVV10 passed 2 and missed none, as the members' records say."], "members": [{"member": "Al", "note": "Its own record lists a doubt.", "r²SCAN+rVV10": 43.6, "PBEsol": 45.2, "LDA": 44.2}, {"member": "Ga", "r²SCAN+rVV10": 49.1, "PBEsol": 48.5, "LDA": 50.9}, {"member": "In", "r²SCAN+rVV10": 47.8, "PBEsol": 44.8, "LDA": 47.9}, {"member": "Lu", "r²SCAN+rVV10": 40.9, "PBEsol": 39.9, "LDA": 42.4}, {"member": "Sc", "r²SCAN+rVV10": 41.8, "PBEsol": 39.7, "LDA": 42.2}], "agreement": {"margin": 0.5, "all methods": {"on_each_member's_sign": {"agree": 5, "disagree": 0}, "on_each_pair's_order": {"agree": 8, "disagree": 0, "too_close_to_tell": 2}}, "PBEsol against r²SCAN+rVV10": {"on_each_member's_sign": {"agree": 5, "disagree": 0}, "on_each_pair's_order": {"agree": 8, "disagree": 0, "too_close_to_tell": 2}, "mean_difference": -1.02, "mean_absolute_difference_as_percent_of_the_mean_size": 3.7, "mean_absolute_difference_in_changes_between_members_as_percent_of_their_mean_size": 47.8}, "LDA against r²SCAN+rVV10": {"on_each_member's_sign": {"agree": 5, "disagree": 0}, "on_each_pair's_order": {"agree": 9, "disagree": 0, "too_close_to_tell": 1}, "mean_difference": 0.88, "mean_absolute_difference_as_percent_of_the_mean_size": 2.0, "mean_absolute_difference_in_changes_between_members_as_percent_of_their_mean_size": 20.1}}}, {"quantity": "the permittivity between fields of ±1 MV/cm along the most polarisable axis", "methods_and_checks": ["DFT in VASP at 0 K, in small ordered cells, from structures that the learned potential PET-MAD proposed. Each functional has its own relaxations. For such cells it has no check against measurements."], "members": [{"member": "Al", "note": "Its own record lists a doubt.", "r²SCAN+rVV10": 23.0, "PBEsol": 23.0, "LDA": 22.6}, {"member": "Ga", "r²SCAN+rVV10": 20.6, "PBEsol": 20.9, "LDA": 20.1}, {"member": "In", "r²SCAN+rVV10": 23.5, "PBEsol": 26.2, "LDA": 23.8}, {"member": "Lu", "r²SCAN+rVV10": 27.8, "PBEsol": 29.0, "LDA": 26.7}, {"member": "Sc", "r²SCAN+rVV10": 23.8, "PBEsol": 25.3, "LDA": 23.6}], "agreement": {"margin": 0.8, "all methods": {"on_each_member's_sign": {"agree": 5, "disagree": 0}, "on_each_pair's_order": {"agree": 7, "disagree": 0, "too_close_to_tell": 3}}, "PBEsol against r²SCAN+rVV10": {"on_each_member's_sign": {"agree": 5, "disagree": 0}, "on_each_pair's_order": {"agree": 7, "disagree": 0, "too_close_to_tell": 3}, "mean_difference": 1.14, "mean_absolute_difference_as_percent_of_the_mean_size": 4.8, "mean_absolute_difference_in_changes_between_members_as_percent_of_their_mean_size": 43.4}, "LDA against r²SCAN+rVV10": {"on_each_member's_sign": {"agree": 5, "disagree": 0}, "on_each_pair's_order": {"agree": 7, "disagree": 0, "too_close_to_tell": 3}, "mean_difference": -0.38, "mean_absolute_difference_as_percent_of_the_mean_size": 2.1, "mean_absolute_difference_in_changes_between_members_as_percent_of_their_mean_size": 20.4}}}, {"quantity": "the gap, in eV", "methods_and_checks": ["DFT in VASP at 0 K, in small ordered cells, from structures that the learned potential PET-MAD proposed. Each functional has its own relaxations, but for the hybrids and any G₀W₀, which are on the r²SCAN+rVV10 structures. Of the checks against measurements that bear on such cells, HSE06 passed 1 and missed none, as the members' records say."], "members": [{"member": "Al", "note": "Its own record lists a doubt.", "r²SCAN+rVV10": 4.69, "PBEsol": 3.81, "LDA": 4.26, "HSE06": 5.61, "dielectric-dependent hybrid": 6.07}, {"member": "Ga", "r²SCAN+rVV10": 4.57, "PBEsol": 3.77, "LDA": 4.08, "HSE06": 5.69, "dielectric-dependent hybrid": 5.97}, {"member": "In", "r²SCAN+rVV10": 3.43, "PBEsol": 2.77, "LDA": 2.95, "HSE06": 4.33, "dielectric-dependent hybrid": 4.67}, {"member": "Lu", "r²SCAN+rVV10": 5.53, "PBEsol": 4.87, "LDA": 4.97, "HSE06": 6.52, "dielectric-dependent hybrid": 6.97}, {"member": "Sc", "r²SCAN+rVV10": 4.92, "PBEsol": 4.37, "LDA": 4.34, "HSE06": 6.16, "dielectric-dependent hybrid": 6.43}], "agreement": {"margin": 0.02, "all methods": {"on_each_member's_sign": {"agree": 5, "disagree": 0}, "on_each_pair's_order": {"agree": 9, "disagree": 1}}, "PBEsol against r²SCAN+rVV10": {"on_each_member's_sign": {"agree": 5, "disagree": 0}, "on_each_pair's_order": {"agree": 10, "disagree": 0}, "mean_difference": -0.71, "mean_absolute_difference_as_percent_of_the_mean_size": 15.3, "mean_absolute_difference_in_changes_between_members_as_percent_of_their_mean_size": 17.6}, "LDA against r²SCAN+rVV10": {"on_each_member's_sign": {"agree": 5, "disagree": 0}, "on_each_pair's_order": {"agree": 10, "disagree": 0}, "mean_difference": -0.508, "mean_absolute_difference_as_percent_of_the_mean_size": 11.0, "mean_absolute_difference_in_changes_between_members_as_percent_of_their_mean_size": 8.4}, "HSE06 against r²SCAN+rVV10": {"on_each_member's_sign": {"agree": 5, "disagree": 0}, "on_each_pair's_order": {"agree": 9, "disagree": 1}, "mean_difference": 1.03, "mean_absolute_difference_as_percent_of_the_mean_size": 22.3, "mean_absolute_difference_in_changes_between_members_as_percent_of_their_mean_size": 19.3}, "dielectric-dependent hybrid against r²SCAN+rVV10": {"on_each_member's_sign": {"agree": 5, "disagree": 0}, "on_each_pair's_order": {"agree": 10, "disagree": 0}, "mean_difference": 1.39, "mean_absolute_difference_as_percent_of_the_mean_size": 30.1, "mean_absolute_difference_in_changes_between_members_as_percent_of_their_mean_size": 13.2}}}]}